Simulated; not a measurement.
{"formula": "MgHg2Se3", "space_group": "Imm2", "property": "surface energy and band edges", "of": {"face": "(1 0 0)", "termination": "MgHg2Se3, with MgHg2Se3 at 2.16 Å beneath it as cut"}, "method": {"name": "r²SCAN+rVV10 on a slab, with HSE06 for the band edges that are marked so", "program": "dft", "known_error": "In our tests on ten faces, ionisation energies were on average 0.4 eV off in HSE06 and 0.8 in r²SCAN, and up to 1.1 and 1.7 too low (MgO), and seven faces' affinities 0.3 and 0.4 eV off on average, and up to 0.9 and 1.2; the surface energy is untested."}, "notes": ["The cut breaks 5.1 Hg–Se (2.66 Å) and 2.6 Mg–Se (2.56 Å) bonds per nm², for the two new faces together.", "The slab is bare and stoichiometric. A learned potential (PET-OMat) chose its cut and starting positions, from which r²SCAN+rVV10 relaxed it, with its middle held. A reconstruction may have been missed.", "The values leave out spin–orbit coupling."], "caution": "The crystal's structure or ground state is in some doubt; see the notes after the results.", "structure": {"cell": {"a": 4.314, "b": 12.865, "c": 6.041}, "sites": [["Mg", "2a", 0, 0, 0], ["Hg", "4d", 0, 0.3343, 0.0058], ["Se", "2b", 0, 0.5, 0.2712], ["Se", "4d", 0, 0.1619, 0.2479]], "relaxed_in": "r²SCAN+rVV10", "starting_structure": "a calculated one from the Alexandria database", "slab": {"atoms": 48, "thickness_A": 17.3, "surface_cell": {"a": 6.04, "b": 12.87, "gamma": 90.0}}}, "values": {"surface_energy_J_per_m2": 0.41, "ionisation_energy_eV": 5.81, "electron_affinity_eV": 5.33, "ionisation_energy_hse06_eV": 6.08, "electron_affinity_hse06_eV": 5.11, "gap_at_face_eV": 0.49, "tensile_surface_stress_averaged_over_directions_N_per_m": 0.3, "outer_atoms_move_out_from_slab_middle_A": {"Se": {"least": 0.1, "greatest": 0.27}, "Hg": -0.58, "Mg": -0.51}}, "ground_state": {"method": "r²SCAN+rVV10", "program": "dft", "energy_above_hull_meV_per_atom": 36, "magnetic_order": "none"}, "notes_on_the_results": {"notes": ["The remaining notes are on the crystal's structure and ground state.", "In r²SCAN+rVV10, a gap as narrow as this crystal's is often half the real one, or less."]}, "run_times": {"this_property": ["The learned potential PET-OMat, first guess at the structure, which DFT may not use (6 atoms): 8 s on 4 vCPUs (AMD EPYC).", "The learned potential PET-OMat, screening and relaxations of candidate slabs, 3 runs (at most 128 atoms): from 31 s (1 face) to 3.2 min (14 faces) on 16 vCPUs (AMD EPYC), summing to 4.5 min.", "r²SCAN+rVV10 relaxation in a fixed cell (12 atoms, 24 k-points, cell with vacuum, 5 steps): 35 s on 4 vCPUs (Intel Xeon 6975P-C).", "r²SCAN+rVV10 single point, 8 runs: from 8 s (12 atoms, 12 k-points, cell with vacuum) to 2.1 min (30 atoms, 12 k-points, cell with vacuum) on 4 vCPUs, summing to 6.9 min.", "r²SCAN+rVV10 single point, 5 runs (cell with vacuum): from 22 s (30 atoms, 6 k-points) to 99 s (48 atoms, 12 k-points) on 16 vCPUs, summing to 4.3 min.", "r²SCAN+rVV10 relaxation in a fixed cell (18 atoms, 24 k-points, cell with vacuum, 6 steps): 3.1 min on 4 vCPUs (AMD EPYC 7R43).", "r²SCAN+rVV10 relaxation in a fixed cell, 4 runs (cell with vacuum): from 35 s (30 atoms, 8 k-points, 6 steps) to 1.7 min (48 atoms, 9 k-points, 7 steps) on 16 vCPUs, summing to 3.7 min.", "r²SCAN+rVV10 single point with band energies, 3 runs (cell with vacuum): from 38 s (18 atoms, 35 k-points, bands at 26 k-points) to 2.5 min (48 atoms, 12 k-points, bands at 17 k-points) on 16 vCPUs, summing to 4.3 min.", "r²SCAN+rVV10 single point with band energies (6 atoms, 135 k-points, bands at 1 k-point): 5 s on 4 vCPUs (AMD EPYC 9R45).", "HSE06 single point, 4 runs: from 23 s (6 atoms, 135 k-points) to 3.4 min (30 atoms, 6 k-points, cell with vacuum) on 16 vCPUs (Intel Xeon), summing to 7.7 min.", "Together these used 7.3 vCPU-hours.", "These runs were for 3 cuts of its faces together."]}}